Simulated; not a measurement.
{"material": "amorphous SiO₂/largely crystalline HfO₂ with an oxide layer of 50% Dy and 50% Sm", "family": "dipole layers between amorphous silica and largely crystalline hafnia", "design": {"dopant": "Dy", "codopant": "Sm", "share": 50}, "added_cations_1e14_per_cm2": {"Dy": 3.63, "Sm": 3.63}, "method": "Learned potentials made this structure. NEP89 quenched the two films, and PET-MAD relaxed them, and then, with every mass set to 25 u, melted the middle of the stack at 5000 K, held it at 3200 K for 4.5 ps, cooled it to 1400 K in 9 ps and then to 100 K, and relaxed it. r²SCAN in our DFT code at 500 eV (PAW, Γ point, dipole correction) then relaxed it for up to 12 steps, towards 0.12 eV/Å. Atoms tagged 0 stayed where the potentials put them, and those tagged 2 moved as one body. The undoped stacks' and crystalline oxides' values were calculated beforehand in our DFT code, with the same PAW files. A threshold shift is the vacuum step of a blank, which is the same stack with a layer of HfO₂, less this stack's. The learned potential is poor for open 4f shells, so it melted Y in place of Dy, and only the DFT relaxation tells the two apart. There Dy is trivalent, with its 4f electrons held in the core, so their levels are left out of the gap. The learned potential is poor for open 4f shells, so it melted Y in place of Sm, and only the DFT relaxation tells the two apart. There Sm is trivalent, with its 4f electrons held in the core, so their levels are left out of the gap.", "check_against_measurements": "This method missed its check: for six elements, differences between mean shifts were 0.32 V off, where 0.25 was allowed and predicting no change gives 0.44. That supports a large change's direction, and not its size. The other quantities are unchecked. Measured with Dy alone, in other stacks: about −0.25 V from a 1 nm cap, of which an unknown share reached the interface (Van Elshocht et al., Journal of Vacuum Science and Technology B 27, 209, 2009). No measured shift was compared for Sm.", "limits": "There is no silicon channel, gate metal or fixed charge, and the layer was put at the interface by hand. The potentials have no explicit long-range electrostatics. PET-MAD's energies favour large dipoles more than r²SCAN's do, so it probably exaggerates differences between layers. The slab's free faces can set its gap. The melt's height is fixed by an assumed volume for each oxide, which the added thickness mostly repeats.", "note": "This is one small glass. Its step scatters from glass to glass by 0.6 to 1.2 V, depending on the layer, so only the mean of many is a prediction. A state's shares are as our DFT code divides it among the atoms, and another division would give other shares.", "caution": "Some of these results are doubtful; see the notes after them.", "zero_of_the_shifts": "The blank only adds HfO₂ to HfO₂, which should shift nothing, yet its vacuum step lies 0.26 ± 0.05 V from that of the stack with no layer, for an unknown cause. So the zero of these shifts is unsure by about that much, and those from the blank were mostly more negative than the measured ones.", "threshold_shift_of_all_cells_V": {"mean": -0.524, "standard_error": 0.077, "cells": 128, "mean_from_the_stack_with_no_layer": -0.259}, "r2SCAN": {"vacuum_step_hafnia_less_silica_eV": -1.745, "slab_gap_eV": 3.988, "highest_filled_state_shares": {"O": 0.93, "Si": 0.02, "Hf": 0.0, "Sm": 0.01, "Dy": 0.04}, "lowest_empty_state_shares": {"O": 0.43, "Si": 0.01, "Hf": 0.52, "Sm": 0.03, "Dy": 0.02}, "threshold_shift_V": -0.085, "largest_force_left_eV_per_angstrom": 0.096, "dopants": {"Dy": {"effective_coordination_number": 4.68, "oxygen_bond_angstrom": 2.226, "share_of_its_oxygens_on_Si": 0.29, "share_of_its_oxygens_on_Hf": 0.76}, "Sm": {"effective_coordination_number": 5.9, "oxygen_bond_angstrom": 2.371, "share_of_its_oxygens_on_Si": 0.63, "share_of_its_oxygens_on_Hf": 0.32}}, "Si_O_Si_bridges": 41, "oxygens_on_one_Si": 14, "O_O_bonds": 0}, "structure_from_the_learned_potentials": {"cell_angstrom": [10.5, 10.5, 29.0], "elements": "O O Si O O Si O O O O Si Si O Si O O Si Si Si O Si O O O Si Si O O O O Si Si O O O O Si O O O O O Si O Si Si O Si O O O O Si O O O O O O O O Si O Si Si Si O O Si O O O O O Hf O O O O O O Hf Hf Hf Hf O Hf Hf O O O O O O O Hf O Hf O O O O O O Hf O Hf Hf O O Hf O Hf O O O O O Hf Hf Hf O O Hf O O O Hf O O O Hf Hf O O Hf O O O O Hf Hf O O O O Sm O O O Dy Sm O Dy O Dy Dy O O O O Sm O Sm", "tags": "10011100110111100111001010010100011010000001010000110001011001111111010121122121211112211111222221211221122211222122111111112222111221221211222211111111111111111111", "positions_angstrom": [[6.417, 5.777, 11.186], [4.109, 6.675, 7.275], [1.584, 4.051, 7.799], [0.053, 2.715, 13.484], [6.095, 5.237, 13.784], [1.484, 4.948, 10.894], [2.352, 7.379, 5.522], [8.678, 5.124, 7.416], [3.417, 1.908, 10.088], [6.622, 3.296, 10.367], [1.629, 8.667, 6.243], [6.075, 6.414, 12.62], [0.03, 4.77, 11.541], [1.709, 9.414, 9.159], [2.49, 6.745, 14.786], [1.655, 8.47, 7.869], [7.398, 9.168, 8.332], [1.24, 7.921, 11.631], [8.113, 2.836, 10.854], [4.485, 3.486, 14.975], [3.836, 0.393, 6.1], [2.869, 3.189, 7.331], [10.293, 7.722, 12.331], [0.127, 3.354, 7.634], [5.679, 4.609, 15.191], [7.943, 5.652, 6.052], [7.91, 9.407, 5.232], [0.756, 8.881, 10.35], [6.96, 10.434, 7.411], [2.16, 8.717, 12.69], [5.672, 6.67, 7.695], [6.789, 10.482, 5.791], [5.194, 10.15, 5.55], [1.508, 0.507, 8.759], [6.143, 8.539, 15.08], [5.534, 3.272, 6.457], [7.542, 8.349, 14.202], [0.074, 8.82, 5.755], [6.182, 8.06, 8.391], [6.534, 6.389, 6.364], [7.602, 4.289, 5.179], [2.514, 9.981, 5.848], [3.943, 3.288, 6.101], [3.235, 9.696, 9.725], [9.007, 8.393, 5.957], [4.743, 2.15, 13.939], [3.984, 0.674, 7.706], [2.973, 6.073, 6.269], [8.116, 2.613, 7.082], [3.692, 1.853, 5.346], [9.887, 5.235, 14.048], [1.65, 4.456, 9.373], [9.042, 3.619, 7.93], [3.614, 4.779, 5.447], [7.008, 1.477, 5.146], [6.977, 3.906, 15.813], [8.846, 6.849, 5.405], [1.883, 6.522, 11.066], [7.359, 7.347, 12.923], [8.65, 8.45, 7.556], [5.913, 5.393, 8.663], [3.136, 0.719, 9.069], [8.44, 3.631, 12.31], [9.937, 4.096, 12.891], [3.627, 3.109, 11.146], [5.873, 4.714, 10.122], [8.96, 3.329, 9.538], [4.339, 4.34, 10.411], [7.038, 2.917, 5.916], [7.846, 9.501, 9.798], [1.665, 5.462, 7.02], [4.346, 2.449, 12.418], [0.388, 5.976, 23.847], [3.814, 3.97, 17.994], [2.654, 3.97, 19.757], [8.028, 7.718, 21.839], [5.308, 0.722, 22.034], [6.807, 3.85, 18.415], [8.073, 2.466, 23.793], [1.75, 5.809, 19.164], [0.383, 2.476, 23.852], [5.998, 9.84, 16.629], [3.063, 7.582, 19.624], [0.02, 6.629, 18.446], [5.277, 5.391, 18.432], [0.381, 9.479, 23.854], [6.781, 4.217, 23.42], [7.724, 7.92, 19.541], [9.351, 1.375, 17.938], [7.806, 9.741, 13.444], [9.077, 9.404, 20.139], [6.8, 6.104, 19.582], [8.029, 4.215, 21.835], [8.073, 9.463, 23.799], [5.308, 4.222, 22.03], [1.53, 7.728, 23.425], [0.058, 0.724, 22.036], [0.235, 2.75, 17.266], [2.778, 7.733, 21.838], [4.077, 2.585, 20.251], [1.498, 8.357, 18.428], [8.028, 0.714, 21.84], [5.308, 7.725, 22.032], [9.144, 2.675, 20.253], [7.43, 2.177, 17.02], [0.056, 7.727, 22.038], [4.193, 2.473, 22.32], [6.779, 7.718, 23.423], [5.334, 1.415, 16.991], [9.164, 2.946, 15.97], [1.528, 0.727, 23.428], [8.078, 5.962, 23.794], [9.444, 2.472, 22.322], [4.043, 9.274, 20.128], [5.632, 2.47, 23.847], [2.824, 9.478, 23.798], [6.467, 9.043, 18.408], [3.067, 0.846, 18.079], [8.265, 4.45, 19.67], [2.145, 9.807, 17.062], [3.348, 2.226, 16.613], [5.138, 5.626, 16.317], [9.378, 6.12, 20.188], [8.652, 0.824, 19.692], [2.779, 4.225, 21.834], [2.829, 5.977, 23.789], [2.826, 2.48, 23.796], [9.446, 5.971, 22.321], [1.418, 9.353, 15.292], [6.235, 1.7, 14.047], [4.103, 5.777, 20.183], [9.442, 9.474, 22.325], [6.777, 0.717, 23.425], [10.149, 0.088, 13.139], [5.635, 5.971, 23.844], [4.196, 5.974, 22.316], [9.589, 4.627, 18.053], [0.058, 4.222, 22.036], [1.211, 2.938, 19.018], [7.576, 0.431, 16.075], [1.533, 4.225, 23.423], [4.191, 9.474, 22.323], [5.631, 9.47, 23.851], [2.779, 0.731, 21.841], [2.314, 3.824, 11.753], [4.726, 7.217, 12.722], [8.392, 1.418, 13.696], [8.765, 7.458, 17.981], [1.367, 1.201, 16.359], [3.964, 9.41, 16.38], [3.739, 8.327, 14.189], [8.988, 9.527, 11.555], [4.025, 6.992, 18.008], [2.637, 5.686, 16.558], [0.406, 6.325, 16.525], [4.783, 0.749, 19.429], [1.27, 0.899, 14.032], [3.529, 1.287, 14.658], [8.687, 7.624, 15.106], [1.861, 3.643, 16.302], [8.296, 1.328, 11.383], [0.381, 7.544, 14.46], [6.929, 1.202, 18.967], [8.844, 5.31, 15.892]]}, "structure_after_r2SCAN": {"cell_angstrom": [10.5, 10.5, 29.0], "elements": "O O Si O O Si O O O O Si Si O Si O O Si Si Si O Si O O O Si Si O O O O Si Si O O O O Si O O O O O Si O Si Si O Si O O O O Si O O O O O O O O Si O Si Si Si O O Si O O O O O Hf O O O O O O Hf Hf Hf Hf O Hf Hf O O O O O O O Hf O Hf O O O O O O Hf O Hf Hf O O Hf O Hf O O O O O Hf Hf Hf O O Hf O O O Hf O O O Hf Hf O O Hf O O O O Hf Hf O O O O Sm O O O Dy Sm O Dy O Dy Dy O O O O Sm O Sm", "tags": "10011100110111100111001010010100011010000001010000110001011001111111010121122121211112211111222221211221122211222122111111112222111221221211222211111111111111111111", "positions_angstrom": [[6.271, 5.916, 11.186], [4.109, 6.675, 7.275], [1.584, 4.051, 7.799], [-0.065, 2.878, 13.485], [5.999, 5.427, 13.767], [1.425, 4.997, 10.87], [2.352, 7.379, 5.522], [8.678, 5.124, 7.416], [3.358, 1.964, 10.05], [6.583, 3.383, 10.412], [1.629, 8.667, 6.243], [5.943, 6.6, 12.602], [-0.033, 4.859, 11.512], [1.697, 9.441, 9.138], [2.451, 7.036, 14.842], [1.655, 8.47, 7.869], [7.398, 9.168, 8.332], [1.178, 7.945, 11.586], [8.083, 2.939, 10.868], [4.356, 3.681, 14.917], [3.836, 0.393, 6.1], [2.869, 3.189, 7.331], [10.224, 7.735, 12.256], [0.127, 3.354, 7.634], [5.582, 4.764, 15.152], [7.943, 5.652, 6.052], [7.91, 9.407, 5.232], [0.727, 8.924, 10.314], [6.96, 10.434, 7.411], [2.031, 8.771, 12.677], [5.672, 6.67, 7.695], [6.789, 10.482, 5.791], [5.194, 10.15, 5.55], [1.496, 0.526, 8.715], [5.995, 8.763, 15.095], [5.534, 3.272, 6.457], [7.364, 8.556, 14.191], [0.074, 8.82, 5.755], [6.182, 8.06, 8.391], [6.534, 6.389, 6.364], [7.602, 4.289, 5.179], [2.514, 9.981, 5.848], [3.943, 3.288, 6.101], [3.207, 9.74, 9.739], [9.007, 8.393, 5.957], [4.585, 2.282, 13.958], [3.984, 0.674, 7.706], [2.973, 6.073, 6.269], [8.116, 2.613, 7.082], [3.692, 1.853, 5.346], [9.76, 5.413, 14.02], [1.628, 4.47, 9.368], [9.042, 3.619, 7.93], [3.614, 4.779, 5.447], [7.008, 1.477, 5.146], [6.851, 3.958, 15.695], [8.846, 6.849, 5.405], [1.85, 6.565, 11.022], [7.228, 7.54, 12.911], [8.65, 8.45, 7.556], [5.913, 5.393, 8.663], [3.117, 0.746, 9.052], [8.349, 3.795, 12.293], [9.831, 4.269, 12.882], [3.545, 3.156, 11.123], [5.818, 4.786, 10.146], [8.93, 3.374, 9.539], [4.286, 4.383, 10.418], [7.038, 2.917, 5.916], [7.793, 9.568, 9.789], [1.665, 5.462, 7.02], [4.208, 2.479, 12.418], [0.299, 6.291, 23.864], [3.752, 4.247, 18.008], [2.602, 4.266, 19.775], [7.939, 8.032, 21.856], [5.219, 1.037, 22.051], [6.81, 4.192, 18.339], [7.984, 2.78, 23.81], [1.71, 6.107, 19.171], [0.294, 2.791, 23.87], [5.92, 10.098, 16.639], [3.029, 7.865, 19.621], [-0.03, 6.915, 18.453], [5.221, 5.67, 18.418], [0.292, 9.794, 23.871], [6.692, 4.532, 23.437], [7.681, 8.229, 19.555], [9.306, 1.628, 17.984], [7.598, 9.937, 13.418], [9.002, 9.713, 20.178], [6.75, 6.412, 19.547], [7.94, 4.53, 21.852], [7.984, 9.777, 23.816], [5.219, 4.537, 22.047], [1.441, 8.042, 23.442], [-0.031, 1.039, 22.054], [0.16, 3.036, 17.325], [2.689, 8.048, 21.855], [4.019, 2.884, 20.271], [1.454, 8.634, 18.451], [7.939, 1.029, 21.858], [5.219, 8.04, 22.049], [9.069, 2.99, 20.271], [7.35, 2.428, 17.078], [-0.033, 8.041, 22.055], [4.104, 2.787, 22.336], [6.69, 8.032, 23.44], [5.255, 1.66, 17.059], [9.09, 3.217, 16.054], [1.439, 1.042, 23.445], [7.989, 6.276, 23.81], [9.355, 2.786, 22.339], [3.978, 9.568, 20.141], [5.543, 2.785, 23.864], [2.735, 9.793, 23.815], [6.417, 9.377, 18.446], [2.973, 1.15, 18.126], [8.211, 4.766, 19.678], [2.102, 10.093, 17.114], [3.253, 2.504, 16.651], [5.137, 5.796, 16.309], [9.298, 6.441, 20.204], [8.583, 1.132, 19.728], [2.69, 4.54, 21.851], [2.74, 6.292, 23.806], [2.737, 2.795, 23.813], [9.357, 6.286, 22.338], [1.536, 9.66, 15.297], [6.031, 1.73, 14.086], [4.059, 6.076, 20.193], [9.353, 9.789, 22.342], [6.688, 1.032, 23.442], [10.069, 0.036, 13.49], [5.546, 6.285, 23.861], [4.107, 6.288, 22.333], [9.562, 4.93, 18.104], [-0.031, 4.536, 22.053], [1.158, 3.231, 19.066], [7.511, 0.694, 16.108], [1.444, 4.539, 23.44], [4.102, 9.789, 22.34], [5.542, 9.785, 23.868], [2.69, 1.046, 21.858], [2.24, 3.876, 11.744], [4.613, 7.428, 12.748], [8.268, 1.585, 13.82], [8.748, 7.816, 18.004], [1.26, 1.474, 16.415], [3.916, 9.683, 16.483], [3.646, 8.613, 14.198], [8.928, 9.619, 11.587], [3.978, 7.256, 17.99], [2.543, 5.968, 16.594], [0.344, 6.618, 16.539], [4.721, 1.038, 19.432], [1.158, 1.166, 14.132], [3.388, 1.472, 14.738], [8.518, 7.88, 15.111], [1.78, 3.916, 16.342], [8.316, 1.45, 11.425], [0.292, 7.951, 14.443], [6.863, 1.569, 19.036], [8.684, 5.578, 15.897]]}, "notes_on_the_results": {"known_limit": "Where our DFT code holds a lanthanide's 4f shell in the core, it uses pslibrary's PAW files with an added f projector. That projector was set by agreement with VASP, so a repeat in VASP isn't wholly independent. "}, "run_times": ["melt and quench of 2 cells with the learned potential PET-MAD, 64 runs (164 atoms): 3,714 to 6,602 s each on 4 vCPUs (AMD EPYC).", "r²SCAN relaxation in our DFT code, 128 runs (164 atoms): 125 to 1,239 s each on 16 vCPUs (AMD EPYC, Intel Xeon).", "HSE06 single point in our DFT code, 4 runs (164 atoms): 522 to 854 s each on 16 vCPUs (AMD EPYC, Intel Xeon)."]}